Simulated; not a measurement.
{"material": "amorphous Hf₀.₈Al₀.₂O₁.₉ on 3C-SiC", "family": "amorphous insulators on silicon, germanium and other cubic channels", "design": {"channel": "3C-SiC", "host": "Hf", "guest": "Al", "share": 0.2, "nitrogen": 0}, "what": "one cell of amorphous Hf₀.₈Al₀.₂O₁.₉", "formula": "Al8Hf32O76", "method": "Quenched from the melt with the learned potential PET-MAD, which also gave the vibrations, and relaxed with its cell in r²SCAN (our DFT code). The gap with vibrations is from one snapshot, so its difference from the gap at rest is noisy. A gap is at Γ. It passes over one filled level for every 20 anions, and up to as many empty ones that are spread over fewer than ten atoms. The optical permittivity is from r²SCAN in VASP.", "check_against_measurements": {"summary": "This method failed its check, against internal photoemission from one group on 12 channels and photoemission from seven groups on silicon. Between channels, a change in the insulator's conduction edge over the channel's valence edge was 0.68 eV off (root mean square), where 0.5 was allowed and predicting no change gives 0.70. A change of insulator was 0.69 eV off for electrons, against 0.64, and 0.87 for holes, against 0.92. Without silica, both were about twice as far off as predicting no change. Against internal photoemission, the conduction edges of insulators other than silica lay 0.5 eV too low on silicon, on average, and 0.5 eV too high on germanium. Barriers for holes were 0.7 eV too high on average, and Al₂O₃'s and HfO₂'s on silicon 0.9 to 2.3 eV too high. Nine of the alloy channels weren't compared, SiGe among them. The channel's gap, which the barrier for electrons subtracts, is unchecked, as are the density, the permittivity and the bonds.", "properties": {}}, "caveats": ["By our own rule, a cell is partly crystallised if its cations' strongest Bragg peak is over half a perfect crystal's. Glassy ones have 0.15 to 0.4 of it, and some lie between.", "The hybrid's gaps of these glasses can miss those of real films by about 2 eV either way. Silica's is 9.9 eV against a measured 8.9 (Afanas'ev and Stesmans, 2000)."], "quench_ps": 13.8, "partly_crystallised": false, "density_g_cm3": 7.901, "optical_permittivity_zz": 3.851, "gap_ev": {"r2scan": 4.499, "hse06": 5.578, "dielectric_dependent_pbe0": 6.429, "dielectric_dependent_pbe0_with_vibrations": 6.259}, "cations": {"Al": {"anions_around": 4.5, "median_bond_angstrom": 1.789}, "Hf": {"anions_around": 6.281, "median_bond_angstrom": 2.099}}, "largest_force_left_ev_angstrom": 0.024, "structure_from_learned_potential": {"lattice_angstrom": [[11.47, 0.0, 0.0], [0.0, 11.47, 0.0], [0.0, 0.0, 11.47]], "sites_fractional": [["O", 0.2892, 0.624, 0.2348], ["O", 0.5153, 0.3453, 0.5425], ["O", 0.3064, 0.5273, 0.4312], ["O", 0.6963, 0.218, 0.5974], ["Hf", 0.4839, 0.9144, 0.4589], ["O", 0.2959, 0.237, 0.6405], ["O", 0.2315, 0.4608, 0.6869], ["Hf", 0.0032, 0.4035, 0.1648], ["Hf", 0.2566, 0.707, 0.3943], ["Hf", 0.1394, 0.6131, 0.6996], ["O", 0.7586, 0.145, 0.363], ["Al", 0.1085, 0.8515, 0.0215], ["Hf", 0.1255, 0.2603, 0.3577], ["O", 0.1311, 0.851, 0.424], ["Hf", 0.0156, 0.9742, 0.5094], ["O", 0.1247, 0.6473, 0.5233], ["Hf", 0.6658, 0.753, 0.3009], ["Hf", 0.8447, 0.0196, 0.9943], ["Hf", 0.6102, 0.3414, 0.7023], ["Hf", 0.7146, 0.7005, 0.8864], ["O", 0.9945, 0.6977, 0.2938], ["O", 0.3523, 0.3878, 0.1053], ["O", 0.0365, 0.1404, 0.982], ["O", 0.2487, 0.7439, 0.7351], ["Hf", 0.9663, 0.7073, 0.4623], ["Hf", 0.2812, 0.071, 0.5852], ["O", 0.3185, 0.2859, 0.3564], ["O", 0.859, 0.3127, 0.1051], ["O", 0.5306, 0.7148, 0.2061], ["O", 0.8595, 0.0311, 0.5702], ["O", 0.7827, 0.5356, 0.8727], ["Al", 0.0579, 0.2891, 0.9372], ["O", 0.7228, 0.3485, 0.3146], ["O", 0.5093, 0.1332, 0.4092], ["O", 0.9524, 0.3947, 0.9062], ["O", 0.2811, 0.1179, 0.0015], ["Hf", 0.7756, 0.3557, 0.9401], ["Hf", 0.9085, 0.731, 0.1474], ["O", 0.4119, 0.7505, 0.464], ["O", 0.2837, 0.0439, 0.7727], ["O", 0.4954, 0.2052, 0.1704], ["O", 0.7478, 0.7334, 0.7218], ["O", 0.9718, 0.9925, 0.3394], ["O", 0.6888, 0.0028, 0.7056], ["O", 0.3768, 0.3642, 0.8868], ["Hf", 0.5632, 0.6337, 0.5579], ["O", 0.6045, 0.3567, 0.8789], ["O", 0.955, 0.8994, 0.0535], ["O", 0.9888, 0.1931, 0.6943], ["O", 0.3655, 0.606, 0.0167], ["O", 0.145, 0.1044, 0.4522], ["O", 0.6505, 0.4129, 0.0829], ["Hf", 0.9776, 0.5866, 0.9337], ["Hf", 0.079, 0.0652, 0.8028], ["O", 0.7884, 0.1806, 0.9003], ["O", 0.4964, 0.439, 0.2821], ["Hf", 0.1089, 0.327, 0.6661], ["O", 0.7079, 0.9252, 0.9527], ["O", 0.4483, 0.9955, 0.6116], ["O", 0.7873, 0.343, 0.743], ["O", 0.1438, 0.5518, 0.8765], ["Al", 0.5402, 0.0305, 0.7299], ["Hf", 0.8181, 0.145, 0.7179], ["O", 0.1279, 0.0001, 0.6442], ["Al", 0.5593, 0.8928, 0.9628], ["O", 0.1438, 0.4176, 0.2696], ["O", 0.4689, 0.9328, 0.0773], ["O", 0.8162, 0.0912, 0.1591], ["O", 0.3239, 0.9841, 0.4372], ["O", 0.1397, 0.1544, 0.2201], ["O", 0.2753, 0.8167, 0.9957], ["O", 0.1607, 0.247, 0.8287], ["O", 0.5073, 0.1828, 0.7436], ["O", 0.9576, 0.2897, 0.3024], ["Hf", 0.6528, 0.4885, 0.2441], ["Hf", 0.3447, 0.4115, 0.554], ["Hf", 0.8419, 0.5278, 0.6881], ["Hf", 0.8024, 0.9837, 0.3092], ["O", 0.1507, 0.9534, 0.1303], ["O", 0.9348, 0.545, 0.1063], ["Al", 0.1517, 0.0981, 0.0812], ["Hf", 0.3538, 0.1945, 0.8423], ["O", 0.4824, 0.1622, 0.9639], ["Al", 0.4133, 0.1776, 0.2989], ["O", 0.913, 0.0157, 0.8172], ["Hf", 0.2986, 0.8706, 0.8366], ["O", 0.6267, 0.6044, 0.4013], ["O", 0.3434, 0.0622, 0.2291], ["O", 0.9966, 0.4508, 0.6612], ["Al", 0.822, 0.2331, 0.2406], ["Hf", 0.38, 0.7456, 0.1267], ["O", 0.5631, 0.7396, 0.9516], ["Hf", 0.3241, 0.4542, 0.2687], ["O", 0.9524, 0.8286, 0.5932], ["O", 0.1269, 0.9172, 0.8803], ["O", 0.8577, 0.5962, 0.5303], ["O", 0.0645, 0.7061, 0.0406], ["O", 0.6043, 0.8112, 0.5597], ["O", 0.8044, 0.8265, 0.4293], ["O", 0.6156, 0.9235, 0.3449], ["Hf", 0.2738, 0.4776, 0.9696], ["O", 0.4776, 0.9334, 0.8354], ["O", 0.1287, 0.3722, 0.0434], ["O", 0.8535, 0.7166, 0.9761], ["Hf", 0.7722, 0.8696, 0.6085], ["Hf", 0.5026, 0.3241, 0.0345], ["Al", 0.4163, 0.0787, 0.0887], ["O", 0.6606, 0.5121, 0.6506], ["O", 0.7806, 0.8488, 0.1974], ["O", 0.4322, 0.5471, 0.6207], ["Hf", 0.6329, 0.2453, 0.4394], ["O", 0.1548, 0.3462, 0.5054], ["O", 0.9711, 0.6412, 0.7633], ["O", 0.294, 0.8307, 0.2646], ["O", 0.7602, 0.6294, 0.2136], ["Hf", 0.1973, 0.9781, 0.3006]]}, "structure_after_r2scan": {"lattice_angstrom": [[11.408, -0.315, 0.511], [-0.315, 11.313, 0.12], [0.511, 0.12, 11.667]], "sites_fractional": [["O", 0.2524, 0.6544, 0.2618], ["O", 0.5414, 0.3489, 0.5468], ["O", 0.3118, 0.5349, 0.4236], ["O", 0.7043, 0.2148, 0.6107], ["Hf", 0.5101, 0.8827, 0.4928], ["O", 0.3001, 0.2628, 0.587], ["O", 0.2452, 0.4625, 0.6555], ["Hf", 0.9904, 0.3806, 0.1434], ["Hf", 0.2738, 0.7355, 0.4105], ["Hf", 0.1497, 0.6048, 0.6955], ["O", 0.7447, 0.1188, 0.38], ["Al", 0.1018, 0.8494, 0.0117], ["Hf", 0.1115, 0.2602, 0.3396], ["O", 0.1189, 0.86, 0.4184], ["Hf", 0.0324, 0.0031, 0.5121], ["O", 0.13, 0.6628, 0.5283], ["Hf", 0.6182, 0.7406, 0.2812], ["Hf", 0.837, 0.0111, 0.0025], ["Hf", 0.6224, 0.3395, 0.7083], ["Hf", 0.713, 0.6973, 0.9027], ["O", 0.9617, 0.7108, 0.3065], ["O", 0.34, 0.372, 0.1045], ["O", 0.0288, 0.1301, 0.971], ["O", 0.2667, 0.7397, 0.7232], ["Hf", 0.9755, 0.7307, 0.4708], ["Hf", 0.3163, 0.0861, 0.5515], ["O", 0.2933, 0.3094, 0.3324], ["O", 0.8279, 0.3024, 0.1151], ["O", 0.5067, 0.7295, 0.1699], ["O", 0.8866, 0.0592, 0.5963], ["O", 0.7932, 0.5312, 0.8793], ["Al", 0.0508, 0.2795, 0.9032], ["O", 0.687, 0.3148, 0.3259], ["O", 0.4487, 0.1553, 0.4144], ["O", 0.9518, 0.394, 0.9307], ["O", 0.2738, 0.1028, 0.9895], ["Hf", 0.7699, 0.3503, 0.9522], ["Hf", 0.893, 0.7167, 0.155], ["O", 0.4569, 0.7403, 0.4098], ["O", 0.3063, 0.0433, 0.7412], ["O", 0.4994, 0.2109, 0.1667], ["O", 0.7662, 0.7434, 0.7461], ["O", 0.9844, 0.0207, 0.3484], ["O", 0.6969, 0.0097, 0.7292], ["O", 0.3815, 0.3674, 0.8829], ["Hf", 0.64, 0.6267, 0.5609], ["O", 0.6105, 0.3527, 0.8817], ["O", 0.9487, 0.8966, 0.0499], ["O", 0.9915, 0.2232, 0.7632], ["O", 0.3199, 0.5858, 0.0738], ["O", 0.1955, 0.0921, 0.4211], ["O", 0.6458, 0.4145, 0.0796], ["Hf", 0.9785, 0.5862, 0.9399], ["Hf", 0.0764, 0.0572, 0.7986], ["O", 0.7829, 0.1716, 0.9158], ["O", 0.4834, 0.4699, 0.2605], ["Hf", 0.1263, 0.3094, 0.6455], ["O", 0.7029, 0.8997, 0.964], ["O", 0.5172, 0.044, 0.5769], ["O", 0.7997, 0.3406, 0.7509], ["O", 0.1525, 0.5454, 0.8742], ["Al", 0.5504, 0.0435, 0.723], ["Hf", 0.8225, 0.1556, 0.7343], ["O", 0.1331, 0.0768, 0.6318], ["Al", 0.5493, 0.8825, 0.9494], ["O", 0.1262, 0.4197, 0.2484], ["O", 0.4543, 0.9325, 0.0623], ["O", 0.8125, 0.076, 0.1698], ["O", 0.3331, 0.9094, 0.5113], ["O", 0.1221, 0.1563, 0.2034], ["O", 0.2709, 0.8095, 0.9801], ["O", 0.1833, 0.2413, 0.8138], ["O", 0.5062, 0.1895, 0.7454], ["O", 0.939, 0.2822, 0.2897], ["Hf", 0.6491, 0.4667, 0.2457], ["Hf", 0.3821, 0.4393, 0.5382], ["Hf", 0.864, 0.5217, 0.7036], ["Hf", 0.8116, 0.9681, 0.3233], ["O", 0.1426, 0.9488, 0.1187], ["O", 0.9291, 0.5335, 0.118], ["Al", 0.1366, 0.0994, 0.0688], ["Hf", 0.3525, 0.1908, 0.8459], ["O", 0.477, 0.1658, 0.9634], ["Al", 0.3917, 0.2004, 0.2855], ["O", 0.9076, 0.0051, 0.8183], ["Hf", 0.303, 0.8701, 0.8202], ["O", 0.6477, 0.5965, 0.394], ["O", 0.327, 0.0783, 0.2187], ["O", 0.022, 0.4514, 0.6639], ["Al", 0.7994, 0.2172, 0.251], ["Hf", 0.3491, 0.76, 0.1277], ["O", 0.545, 0.7288, 0.9298], ["Hf", 0.3052, 0.4837, 0.2484], ["O", 0.9771, 0.8542, 0.611], ["O", 0.1291, 0.9101, 0.8674], ["O", 0.8508, 0.6162, 0.5542], ["O", 0.0593, 0.7023, 0.0446], ["O", 0.6233, 0.8037, 0.5891], ["O", 0.8314, 0.8562, 0.4661], ["O", 0.6235, 0.9098, 0.3592], ["Hf", 0.2647, 0.4619, 0.9722], ["O", 0.4808, 0.9342, 0.823], ["O", 0.1276, 0.3422, 0.0219], ["O", 0.8535, 0.7084, 0.9848], ["Hf", 0.7988, 0.8864, 0.6416], ["Hf", 0.4964, 0.3281, 0.0331], ["Al", 0.4096, 0.0779, 0.0829], ["O", 0.6813, 0.5092, 0.6786], ["O", 0.7746, 0.835, 0.2182], ["O", 0.4775, 0.5686, 0.6005], ["Hf", 0.6127, 0.2054, 0.4668], ["O", 0.0586, 0.2649, 0.5052], ["O", 0.9857, 0.6408, 0.7701], ["O", 0.3007, 0.8581, 0.2707], ["O", 0.7258, 0.6238, 0.1863], ["Hf", 0.1774, 0.9801, 0.282]]}, "run_times": ["r²SCAN and HSE06 on the channel's crystal in our DFT code (8 atoms): 9 s on 16 vCPUs (AMD EPYC).", "melt, quench and vibrations of the glass with PET-MAD, 6 runs (116 atoms): 1,861 to 2,797 s each on 4 vCPUs (AMD EPYC).", "r²SCAN relaxation of the glass in our DFT code, 6 runs (116 atoms): 190 to 754 s each on 16 vCPUs (AMD EPYC, Intel Xeon).", "levels of the glass in our DFT code, once with HSE06 and twice with dielectric-dependent PBE0, 6 runs (116 atoms): 586 to 992 s each on 16 vCPUs (AMD EPYC, Intel Xeon).", "melt and quench of the insulator on the channel with PET-MAD, 10 runs (237 atoms): 567 to 1,120 s each on 16 vCPUs (AMD EPYC, Intel Xeon).", "r²SCAN relaxation of the stack in our DFT code, 10 runs (237 atoms): 98 to 261 s each on 16 vCPUs (AMD EPYC, Intel Xeon)."]}